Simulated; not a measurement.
{"formula": "ScPd5Au6", "space_group": "Immm", "property": "electric field gradients and quadrupole couplings", "method": {"name": "r²SCAN", "program": "our DFT code", "known_error": "These runs use's own PAW data, which differ from the ground state's."}, "notes": ["The gradients are for atoms at rest. Vzz is the tensor's principal value of largest size. A coupling is the size of eQVzz/h, for the isotope's tabulated quadrupole moment Q (Stone, IAEA, INDC(NDS)-0833, 2021). A site's number counts its element's sites in the structure's order.", "Spin–orbit coupling is left out, which can move the gradients at and beside Au. In our tests it moved some heavy elements' by next to nothing, and Bi's in Bi₂Se₃ by over half."], "caution": "Some of these results are doubtful; see the notes after them.", "values": {"sites": {"Sc": {"Vzz_1e21_V_per_m2": 0.9, "asymmetry": 0.93, "isotope": "45Sc", "quadrupole_coupling_size_MHz": 4.77, "highest_NQR_line_MHz": 0.927}, "Pd1": {"Vzz_1e21_V_per_m2": -0.73, "asymmetry": 0.19, "isotope": "105Pd", "quadrupole_coupling_size_MHz": 11.7, "highest_NQR_line_MHz": 3.49}, "Pd2": {"Vzz_1e21_V_per_m2": null}, "Pd3": {"Vzz_1e21_V_per_m2": -4.53, "asymmetry": 0.08, "isotope": "105Pd", "quadrupole_coupling_size_MHz": 72.3, "highest_NQR_line_MHz": 21.7}, "Au1": {"Vzz_1e21_V_per_m2": -5.89, "asymmetry": 0.77, "Vzz_axis": "along c", "isotope": "197Au", "quadrupole_coupling_size_MHz": 77.9, "highest_NQR_line_MHz": 42.6}, "Au2": {"Vzz_1e21_V_per_m2": 9.36, "asymmetry": 0.04, "Vzz_axis": "along its bonds to Pd and Sc", "isotope": "197Au", "quadrupole_coupling_size_MHz": 124, "highest_NQR_line_MHz": 61.9}}}, "structure": {"cell": {"a": 4.049, "b": 8.011, "c": 12.17}, "sites": [["Sc", "2a", 0, 0, 0], ["Pd", "2d", 0.5, 0, 0.5], ["Pd", "4i", 0, 0, 0.3309], ["Pd", "4j", 0.5, 0, 0.1583], ["Au", "4h", 0, 0.2421, 0.5], ["Au", "8l", 0, 0.2534, 0.1677]], "relaxed_in": "r²SCAN", "starting_structure": "a calculated one from the Alexandria database"}, "ground_state": {"method": "r²SCAN", "program": "our DFT code", "energy_above_hull_meV_per_atom": 26, "magnetic_order": "none"}, "notes_on_the_results": {"notes": ["In 10²¹ V/m², Vzz comes out as +0.72 (asymmetry 0.18) at Pd2. That isn't given as a value, since it changes much with the k-points.", "By Löwdin's projections in our DFT code, Au1's d orbitals hold 9.69 electrons, and dxy + dx²−y² − (dxz + dyz)/2 − dz² is −0.01, with z along the axis of Vzz; Au2's d orbitals hold 9.70 electrons, and dxy + dx²−y² − (dxz + dyz)/2 − dz² is +0.03, with z along the axis of Vzz. These counts move charge from anions to cations, so they compare only between sites with like neighbours, and to about 0.03 electron. A positive imbalance makes Vzz more positive, but uneven p orbitals, which aren't counted, often outweigh it.", "The gradient at Pd1 and Pd3 is what is left of large parts that cancel. In our repeats of gradients over 0.3 × 10²¹ V/m² that passed our other checks, our DFT code's and VASP's sizes differed by over a quarter at 3 of 36 sites of Pd.", "The gradient at Au1 and Au2 is less sure than the known error says. Those of linear gold(I) were 11 to 38% too small, and those of square-planar gold(III) up to 1.9 mm/s off, most of all where the measured one is near zero.", "At Sc, Pd1 and Pd3, a coarser mesh of k-points may change the gradient by up to a quarter, or by 0.04 × 10²¹ V/m² where it is small.", "Where the asymmetry is near 1, Vzz's sign and axis say little."]}, "run_times": {"this_property": ["Our DFT code, r²SCAN single point with electric field gradients (12 atoms, 1,080 k-points): 4.2 min on 4 vCPUs (Intel Xeon).", "Our DFT code, r²SCAN single point with electric field gradients on a coarser k-mesh as a check (12 atoms, 432 k-points): 76 s on 4 vCPUs (Intel Xeon).", "Our DFT code, r²SCAN single point (12 atoms, 432 k-points): 52 s on 4 vCPUs (AMD EPYC).", "Together these used 25 vCPU-minutes."]}}